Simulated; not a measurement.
{"formula": "ScPtSi", "space_group": "P-6m2", "property": "relaxed structure and formation energy", "method": {"name": "r²SCAN", "program": "dft", "known_error": "On alloys and other crystals with few anions or none in our tests, it missed measured formation enthalpies by 0.05 eV per atom and volumes by 1.5% on average. Its competing phases and elements may have used any of our builds. Put on one zero, their energies agreed within 0.13 meV per atom in nine of ten, but about one magnetic run in fifty ended in another state."}, "notes": ["A learned potential took the relaxation's first steps, and DFT finished it. No distortion of lower symmetry was looked for, except any that an order of spins or orbitals brings, so the crystal may be unstable against one.", "The values with spin–orbit coupling rest on a further run, with no atom moved. All the others leave it out.", "The hull is built from a list of measured and predicted phases of these elements, in the same method. Most of those were relaxed by a learned potential and then loosely by DFT, which in a few left the potential's cell as it was.", "In our tests the cohesive energies of 22 transition metals missed by 0.4 eV per atom on average, and a compound carries its elements' errors in proportion.", "The states at the Fermi level are averaged over about 0.1 eV.", "A label such as Sc1 counts that element's sites, in the structure's order.", "The formation energy is relative to hcp Sc (ferromagnetic in r²SCAN, unlike the real metal; the moments lower that metal by about 40 meV per Sc atom), fcc Pt and diamond Si."], "values": {"formation_energy_eV_per_atom": -1.196, "energy_above_hull_meV_per_atom": 76, "cohesive_energy_eV_per_atom": 5.99, "band_gap_eV": 0.0, "states_at_fermi_level_per_eV_per_atom": 0.34, "unenhanced_sommerfeld_coefficient_mJ_per_K2_per_mol_of_atoms": 0.81, "density_g_per_cm3": 8.91, "volume_Å3_per_atom": 16.65, "magnetic_order": "none", "formation_energy_with_spin_orbit_eV_per_atom": -1.187, "band_gap_with_spin_orbit_eV": 0.0, "states_at_fermi_level_with_spin_orbit_per_eV_per_atom": 0.34, "dimensions_of_bonding": 3, "is_polar": false, "nearest_neighbours_Å": {"Pt–Si": 2.45, "Sc–Si": 2.8, "Sc–Pt": 2.89}, "neighbours": {"Sc1": "6 Pt at 2.89 Å, 6 Si at 3.06 Å and 2 Sc at 3.26 Å", "Sc2": "6 Si at 2.80 Å, 6 Pt at 2.96 Å and 2 Sc at 3.26 Å", "Pt": "3 Si at 2.45 Å, 6 Sc (3 at 2.89 and 3 at 2.96 Å) and 1 Pt at 3.13 Å", "Si": "3 Pt at 2.45 Å, 1 Si at 2.79 Å and 6 Sc (3 at 2.80 and 3 at 3.06 Å)"}, "lowest_mixture_of_other_formulas": [{"formula": "Sc3Pt2Si3", "space_group": "Cmcm", "share_of_atoms": 0.533, "formation_energy_eV_per_atom": -1.164, "structure_is_by_analogy": true}, {"formula": "Sc2Pt3Si2", "space_group": "Pbam", "share_of_atoms": 0.467, "formation_energy_eV_per_atom": -1.274, "structure_is_from": "the Materials Project"}], "energy_above_that_mixture_meV_per_atom": 20}, "structure": {"cell": {"a": 4.205, "c": 6.522}, "sites": [["Sc", "1a", 0, 0, 0], ["Sc", "1b", 0, 0, 0.5], ["Pt", "2h", "1/3", "2/3", 0.2397], ["Si", "2i", "2/3", "1/3", 0.2864]], "relaxed_in": "r²SCAN", "before_relaxation": {"source": "a calculated one from the Alexandria database", "space_group": "P-6m2", "cell": {"a": 4.233, "c": 6.492}, "sites": [["Sc", "1a", 0, 0, 0], ["Sc", "1b", 0, 0, 0.5], ["Pt", "2h", "1/3", "2/3", 0.2411], ["Si", "2i", "2/3", "1/3", 0.2872]]}}, "notes_on_the_results": {"notes": ["The crystal lies 76 meV per atom above another structure of this formula, one from the Materials Project in space group Pnma. That structure has a formation energy of −1.272 eV per atom and 16.6 Å³ per atom, and is listed with 12 atoms in its primitive cell. On its own mesh of k-points, that structure's gap is zero in r²SCAN. The Materials Project or the COD lists a sample in that space group.", "No lower state came from starting with parallel spins."]}, "run_times": {"relaxation_and_ground_state": ["The learned potential PET-MAD, first guess at the structure, which DFT may not use (6 atoms): 8 s on 4 vCPUs (AMD EPYC).", "r²SCAN single point, 5 runs (6 atoms): from 6 s (486 k-points, light settings) to 15 s (1,152 k-points) on 4 vCPUs (Intel Xeon), summing to 57 s.", "r²SCAN relaxation (6 atoms, 486 k-points, 7 steps): 21 s on 4 vCPUs (Intel Xeon).", "r²SCAN relaxation (6 atoms, 1,152 k-points, 6 steps): 5 s on 16 vCPUs (AMD EPYC).", "r²SCAN single point with band energies (6 atoms, 600 k-points, bands at 188 k-points): 16 s on 4 vCPUs (Intel Xeon).", "r²SCAN single point with density of states (6 atoms, 245 k-points, 1,960-point k-mesh for the density of states): 15 s on 4 vCPUs (Intel Xeon).", "r²SCAN+SOC single point with density of states (6 atoms, 245 k-points, 1,960-point k-mesh for the density of states): 14 s on 16 vCPUs (Intel Xeon).", "Together these used 13 vCPU-minutes."]}}